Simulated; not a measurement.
{"formula": "UNi5", "space_group": "F-43m", "property": "phonon-limited electrical resistivity", "method": {"name": "An attempt at harmonic phonons and their coupling to each spin's electrons by linear response in PBEsol, without spin–orbit coupling", "program": "dft", "known_error": "It leaves out magnons and disorder of the spins, and in our tests it gave 0.24 to 0.79 times the measured resistivities of seven magnets that are ordered at 300 K, and Fe's current a polarisation of 21%, against 77% measured in a film (arXiv:2412.20531), but no crystal in those tests has f electrons among its bands."}, "notes": ["It's in PBEsol since we don't run r²SCAN's linear response on magnets.", "The remaining notes are on the crystal's structure and ground state.", "A real form can lie above another if it is made at high pressure or temperature. DFT can also misrank two forms, as r²SCAN puts rutile above anatase, and hcp Co above bcc.", "A partly filled 5f shell has several states in r²SCAN, and a calculation can end in one that is up to 0.1 eV per atom above the lowest, with another gap and another ranking of the magnetic orders. In our tests, r²SCAN's volumes for metals with moments on uranium ran from 4% too small to 7% too large.", "DFT can miss strong correlation in the 5f bands of uranium, so the real states at the Fermi level may be quite different.", "r²SCAN can give a metal moments that are too large, or that the real one lacks, and can choose the wrong order."], "caution": "The crystal's structure or ground state is in some doubt; see the notes after the results.", "values": {"resistivity_300K_microohm_cm": null}, "structure": {"cell": {"a": 6.705}, "sites": [["U", "4a", 0, 0, 0], ["Ni", "4c", 0.25, 0.25, 0.25], ["Ni", "16e", 0.6241, 0.6241, 0.6241]], "relaxed_in": "r²SCAN", "starting_structure": "a calculated one from the Materials Project"}, "ground_state": {"method": "r²SCAN", "program": "dft", "energy_above_hull_meV_per_atom": 6, "magnetic_order": "ferrimagnetic"}, "notes_on_the_results": {"notes": ["No value is given. PBEsol loses its moments, so the response would be of another state than the ground state's. Either state may be the real one. PBEsol treats the f electrons of U as ordinary band electrons, which is wrong where they are nearly localised.", "The remaining notes are on the crystal's structure and ground state.", "The crystal lies 6 meV per atom above another structure of this formula, one built by analogy with a form of NpNi₅, in space group P6/mmm.", "The ground state's moments on uranium are the spins alone, without the orbital moments that spin–orbit coupling brings. The real moments on uranium, and their order, may be quite different, and in many such metals they vanish.", "Spin–orbit coupling takes the ground state's largest spin moment from 0.75 to 0.46 μB."]}, "run_times": {"this_property": ["PBEsol single point, 3 runs (6 atoms): from 6 s (5×5×5 k-mesh, spin-polarised) to 13 s (11×11×11 k-mesh, spin-polarised) on 4 vCPUs (AMD EPYC), summing to 28 s.", "PBEsol relaxation (6 atoms, 8×8×8 k-mesh, 4 steps): 14 s on 4 vCPUs (AMD EPYC).", "Together these used 2.8 vCPU-minutes."]}}